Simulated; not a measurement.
{"material": "amorphous SiO₂/largely crystalline HfO₂ with an oxide layer of 50% Al and 50% Lu", "family": "dipole layers between amorphous silica and largely crystalline hafnia", "design": {"dopant": "Al", "codopant": "Lu", "share": 50}, "added_cations_1e14_per_cm2": {"Al": 3.63, "Lu": 3.63}, "method": "Learned potentials made this structure. NEP89 quenched the two films, and PET-MAD relaxed them, and then, with every mass set to 25 u, melted the middle of the stack at 5000 K, held it at 3200 K for 4.5 ps, cooled it to 1400 K in 9 ps and then to 100 K, and relaxed it. r²SCAN at 500 eV (PAW, Γ point, dipole correction) then relaxed it for up to 12 steps, towards 0.12 eV/Å. Atoms tagged 0 stayed where the potentials put them, and those tagged 2 moved as one body. The undoped stacks' and crystalline oxides' values were calculated beforehand in the DFT code, with the same PAW files. A threshold shift is the vacuum step of a blank, which is the same stack with a layer of HfO₂, less this stack's.", "check_against_measurements": "This method missed its check: for six elements, differences between mean shifts were 0.32 V off, where 0.25 was allowed and predicting no change gives 0.44. That supports a large change's direction, and not its size. The other quantities are unchecked. Measured with Al alone, in other stacks: +40 mV for each 10¹⁴/cm² (Suarez-Segovia et al., IEEE Electron Device Letters), and +0.12 V for 0.56 nm of its oxide (Zheng et al., IEEE Transactions on Electron Devices, 2022). No measured shift was compared for Lu.", "limits": "There is no silicon channel, gate metal or fixed charge, and the layer was put at the interface by hand. The potentials have no explicit long-range electrostatics. PET-MAD's energies favour large dipoles more than r²SCAN's do, so it probably exaggerates differences between layers. The slab's free faces can set its gap. The melt's height is fixed by an assumed volume for each oxide, which the added thickness mostly repeats.", "note": "This is one small glass. Its step scatters from glass to glass by 0.6 to 1.2 V, depending on the layer, so only the mean of many is a prediction. A state's shares are as the DFT code divides it among the atoms, and another division would give other shares.", "zero_of_the_shifts": "The blank only adds HfO₂ to HfO₂, which should shift nothing, yet its vacuum step lies 0.26 ± 0.05 V from that of the stack with no layer, for an unknown cause. So the zero of these shifts is unsure by about that much, and those from the blank were mostly more negative than the measured ones. This layer's mean shift is negative from the blank and positive from the stack with no layer, so the calculation doesn't show which way it moves a threshold.", "threshold_shift_of_all_cells_V": {"mean": -0.135, "standard_error": 0.084, "cells": 128, "mean_from_the_stack_with_no_layer": 0.13}, "r2SCAN": {"vacuum_step_hafnia_less_silica_eV": -0.916, "slab_gap_eV": 4.195, "highest_filled_state_shares": {"Si": 0.0, "O": 0.94, "Hf": 0.05, "Al": 0.0, "Lu": 0.0}, "lowest_empty_state_shares": {"Si": 0.0, "O": 0.41, "Hf": 0.59, "Al": 0.0, "Lu": 0.0}, "threshold_shift_V": -0.862, "largest_force_left_eV_per_angstrom": 0.12, "dopants": {"Al": {"effective_coordination_number": 4.1, "oxygen_bond_angstrom": 1.783, "share_of_its_oxygens_on_Si": 0.2, "share_of_its_oxygens_on_Hf": 0.73}, "Lu": {"effective_coordination_number": 5.28, "oxygen_bond_angstrom": 2.201, "share_of_its_oxygens_on_Si": 0.32, "share_of_its_oxygens_on_Hf": 0.63}}, "Si_O_Si_bridges": 43, "oxygens_on_one_Si": 10, "O_O_bonds": 0}, "structure_from_the_learned_potentials": {"cell_angstrom": [10.5, 10.5, 29.0], "elements": "Si O O Si O O O O O O O O O O Si O O O O Si O Si O Si O O O Si O O Si O Si Si O O O O O Si O O Si Si Si Si Si O O O O O O Si Si O O O Si Si Si Si O O O O O O Si Si O O O O O Hf O O Hf Hf O O O Hf Hf O Hf O Hf O O Hf O O O O O O O O O O Hf Hf O Hf O Hf Hf Hf O O Hf O O O O O O O O Hf O O O O O O Hf O O Hf O Hf Hf O Hf O Hf Hf Hf O O O O O Al Lu O O O Al O Al O O O Lu O Al O Lu O Lu", "tags": "01100000110010110111111101010010011001101110101111100110110000110000011012222112121222122211122222122121112111112111221112112121122211112221212211111111111111111111", "positions_angstrom": [[5.218, 5.362, 8.064], [1.272, 6.178, 11.847], [8.119, 3.808, 9.413], [4.324, 3.213, 6.175], [1.137, 1.319, 5.991], [6.629, 0.207, 6.193], [0.399, 10.289, 8.145], [4.559, 6.758, 7.505], [2.771, 3.252, 10.225], [1.408, 1.472, 11.501], [2.836, 3.386, 5.533], [2.194, 7.564, 6.721], [0.945, 8.043, 9.882], [7.838, 1.337, 8.311], [1.709, 3.842, 9.183], [9.821, 5.905, 10.169], [4.456, 1.588, 6.304], [9.192, 9.28, 9.972], [6.267, 6.953, 11.487], [5.795, 2.638, 11.917], [5.189, 5.479, 9.653], [4.268, 9.954, 9.471], [3.278, 0.564, 10.062], [7.153, 4.602, 15.188], [0.028, 6.51, 5.573], [9.882, 10.459, 12.262], [10.154, 7.907, 7.726], [0.895, 6.47, 10.248], [5.563, 3.87, 5.299], [4.366, 4.037, 7.598], [10.265, 1.493, 11.747], [4.326, 9.26, 6.352], [7.028, 4.199, 6.001], [9.463, 4.654, 9.14], [9.362, 7.838, 12.281], [3.38, 8.829, 8.717], [7.637, 2.713, 6.209], [5.13, 9.208, 10.589], [4.227, 2.064, 11.962], [1.472, 2.885, 6.27], [3.848, 6.043, 11.978], [7.392, 9.434, 11.813], [6.031, 8.556, 11.757], [0.607, 7.782, 6.403], [2.581, 6.304, 12.96], [0.201, 0.11, 6.524], [8.99, 9.23, 11.616], [5.8, 4.264, 11.819], [10.082, 2.517, 12.964], [7.123, 3.061, 15.806], [5.272, 8.686, 13.16], [1.792, 2.91, 7.861], [9.182, 0.542, 6.212], [5.268, 5.675, 11.268], [7.911, 2.187, 9.705], [9.522, 5.233, 7.622], [6.532, 2.07, 10.549], [0.146, 3.617, 9.539], [10.381, 8.952, 8.958], [7.81, 1.194, 6.709], [5.103, 0.162, 6.745], [3.623, 8.076, 7.292], [1.814, 5.504, 9.269], [9.213, 1.683, 10.525], [5.194, 0.178, 8.353], [0.514, 9.245, 5.688], [6.644, 5.122, 7.296], [0.252, 3.848, 5.796], [9.777, 5.136, 6.035], [2.923, 1.824, 10.994], [2.277, 5.17, 14.09], [8.309, 4.967, 5.313], [7.571, 1.926, 19.119], [5.466, 8.509, 21.876], [5.468, 5.79, 21.692], [1.97, 7.044, 23.274], [1.969, 5.79, 21.692], [7.246, 9.887, 19.992], [9.141, 5.657, 19.678], [5.464, 1.789, 23.265], [8.476, 0.679, 15.119], [3.714, 0.496, 23.63], [3.08, 7.516, 19.15], [7.215, 9.626, 22.162], [0.217, 4.381, 22.179], [1.964, 3.264, 21.883], [4.934, 9.33, 14.955], [7.213, 2.936, 23.699], [8.963, 1.789, 23.268], [8.966, 3.267, 21.887], [6.65, 2.197, 13.184], [4.657, 6.301, 19.788], [7.263, 4.676, 20.015], [7.215, 8.19, 23.696], [1.96, 0.54, 21.678], [8.97, 5.795, 21.698], [8.963, 0.542, 21.679], [1.968, 8.511, 21.875], [8.99, 4.306, 18.032], [0.214, 2.935, 23.701], [5.464, 0.538, 21.678], [8.172, 8.276, 16.022], [3.716, 4.379, 22.172], [1.871, 0.831, 19.552], [0.72, 5.078, 16.864], [4.0, 9.069, 17.997], [3.718, 8.192, 23.694], [0.431, 3.448, 18.07], [7.192, 8.572, 17.843], [1.538, 8.257, 15.395], [5.717, 0.51, 15.174], [3.658, 4.551, 20.042], [5.467, 7.042, 23.274], [5.5, 8.104, 16.462], [3.875, 10.368, 19.848], [2.372, 2.577, 18.665], [7.213, 0.494, 23.635], [3.72, 5.747, 23.647], [2.089, 9.902, 18.2], [3.242, 9.468, 15.982], [7.13, 5.377, 16.668], [3.717, 9.627, 22.158], [8.329, 7.059, 18.409], [0.258, 9.882, 15.319], [7.217, 5.747, 23.652], [3.398, 4.307, 16.769], [8.967, 8.513, 21.884], [0.148, 4.372, 20.02], [8.98, 0.516, 19.502], [5.467, 3.263, 21.88], [0.224, 5.748, 23.655], [1.963, 1.789, 23.266], [0.422, 7.852, 17.174], [5.748, 0.865, 19.529], [1.099, 8.15, 18.975], [8.757, 10.036, 17.759], [0.218, 9.629, 22.16], [0.212, 0.494, 23.635], [8.969, 7.046, 23.28], [6.974, 3.811, 18.211], [7.216, 4.381, 22.177], [0.221, 2.367, 16.485], [3.714, 2.936, 23.696], [0.221, 8.192, 23.694], [5.202, 2.598, 18.592], [2.89, 6.846, 16.2], [2.164, 5.234, 15.893], [10.402, 1.445, 14.744], [8.554, 5.106, 14.533], [5.78, 5.118, 14.552], [5.584, 7.853, 18.953], [3.788, 3.695, 18.429], [5.654, 10.252, 17.901], [9.114, 9.753, 15.999], [0.273, 9.809, 20.022], [0.041, 1.72, 19.247], [5.253, 5.151, 18.275], [9.344, 6.334, 16.439], [10.497, 7.053, 20.022], [6.99, 1.597, 14.777], [0.136, 6.911, 14.753], [4.915, 5.942, 16.267], [2.511, 7.779, 13.628], [9.823, 6.056, 13.078]]}, "structure_after_r2SCAN": {"cell_angstrom": [10.5, 10.5, 29.0], "elements": "Si O O Si O O O O O O O O O O Si O O O O Si O Si O Si O O O Si O O Si O Si Si O O O O O Si O O Si Si Si Si Si O O O O O O Si Si O O O Si Si Si Si O O O O O O Si Si O O O O O Hf O O Hf Hf O O O Hf Hf O Hf O Hf O O Hf O O O O O O O O O O Hf Hf O Hf O Hf Hf Hf O O Hf O O O O O O O O Hf O O O O O O Hf O O Hf O Hf Hf O Hf O Hf Hf Hf O O O O O Al Lu O O O Al O Al O O O Lu O Al O Lu O Lu", "tags": "01100000110010110111111101010010011001101110101111100110110000110000011012222112121222122211122222122121112111112111221112112121122211112221212211111111111111111111", "positions_angstrom": [[5.218, 5.362, 8.064], [1.238, 6.171, 11.859], [8.094, 3.805, 9.425], [4.324, 3.213, 6.175], [1.137, 1.319, 5.991], [6.629, 0.207, 6.193], [0.399, 10.289, 8.145], [4.559, 6.758, 7.505], [2.749, 3.209, 10.198], [1.368, 1.436, 11.437], [2.836, 3.386, 5.533], [2.194, 7.564, 6.721], [0.934, 8.028, 9.881], [7.838, 1.337, 8.311], [1.686, 3.834, 9.182], [9.798, 5.874, 10.193], [4.456, 1.588, 6.304], [9.199, 9.282, 9.98], [6.343, 6.862, 11.468], [5.72, 2.613, 11.851], [5.149, 5.502, 9.639], [4.307, 9.918, 9.466], [3.314, 0.483, 10.131], [6.741, 4.409, 14.951], [0.028, 6.51, 5.573], [9.843, 10.48, 12.268], [10.154, 7.907, 7.726], [0.874, 6.461, 10.266], [5.563, 3.87, 5.299], [4.366, 4.037, 7.598], [10.242, 1.5, 11.695], [4.326, 9.26, 6.352], [7.028, 4.199, 6.001], [9.442, 4.638, 9.133], [9.435, 7.817, 12.253], [3.38, 8.829, 8.717], [7.637, 2.713, 6.209], [5.271, 9.112, 10.446], [4.163, 2.064, 11.954], [1.472, 2.885, 6.27], [3.821, 6.091, 11.928], [7.408, 9.356, 11.861], [6.064, 8.471, 11.694], [0.607, 7.782, 6.403], [2.559, 6.345, 12.935], [0.201, 0.11, 6.524], [8.998, 9.206, 11.623], [5.77, 4.225, 11.713], [10.028, 2.554, 12.88], [6.661, 2.897, 15.695], [5.146, 8.565, 12.976], [1.792, 2.91, 7.861], [9.182, 0.542, 6.212], [5.243, 5.662, 11.251], [7.872, 2.179, 9.696], [9.522, 5.233, 7.622], [6.476, 2.03, 10.5], [0.122, 3.596, 9.528], [10.381, 8.952, 8.958], [7.81, 1.194, 6.709], [5.103, 0.162, 6.745], [3.623, 8.076, 7.292], [1.782, 5.491, 9.283], [9.179, 1.66, 10.49], [5.194, 0.178, 8.353], [0.514, 9.245, 5.688], [6.644, 5.122, 7.296], [0.252, 3.848, 5.796], [9.777, 5.136, 6.035], [2.894, 1.785, 10.971], [2.377, 5.251, 14.113], [8.309, 4.967, 5.313], [7.017, 1.766, 18.833], [4.872, 8.391, 21.62], [4.873, 5.672, 21.435], [1.375, 6.927, 23.017], [1.374, 5.673, 21.435], [6.666, 9.761, 19.761], [8.549, 5.53, 19.435], [4.87, 1.671, 23.009], [7.991, 0.488, 14.941], [3.12, 0.378, 23.373], [2.577, 7.364, 19.058], [6.621, 9.509, 21.906], [-0.378, 4.264, 21.923], [1.369, 3.146, 21.627], [4.318, 9.167, 14.624], [6.618, 2.818, 23.443], [8.369, 1.671, 23.011], [8.372, 3.15, 21.63], [6.556, 2.169, 13.122], [4.169, 6.112, 19.504], [6.669, 4.556, 19.755], [6.621, 8.073, 23.439], [1.365, 0.423, 21.422], [8.376, 5.677, 21.442], [8.368, 0.424, 21.422], [1.374, 8.393, 21.619], [8.454, 4.182, 17.789], [-0.381, 2.818, 23.444], [4.87, 0.42, 21.421], [7.738, 8.059, 15.728], [3.122, 4.261, 21.916], [1.301, 0.644, 19.292], [0.221, 4.922, 16.722], [3.448, 8.844, 17.731], [3.123, 8.075, 23.438], [-0.103, 3.295, 17.915], [6.639, 8.379, 17.485], [1.094, 8.164, 15.359], [5.166, 0.345, 14.859], [3.111, 4.414, 19.765], [4.872, 6.925, 23.018], [4.983, 7.946, 16.069], [3.307, 10.206, 19.593], [1.833, 2.402, 18.449], [6.618, 0.377, 23.378], [3.125, 5.63, 23.39], [1.52, 9.678, 17.976], [2.705, 9.424, 15.808], [6.64, 5.261, 16.378], [3.123, 9.51, 21.902], [7.774, 6.909, 18.141], [-0.235, 9.693, 15.15], [6.623, 5.63, 23.396], [2.85, 4.172, 16.559], [8.373, 8.396, 21.628], [-0.431, 4.248, 19.789], [8.404, 0.355, 19.248], [4.872, 3.145, 21.624], [-0.37, 5.63, 23.399], [1.368, 1.671, 23.01], [-0.119, 7.701, 17.013], [5.171, 0.682, 19.254], [0.588, 7.954, 18.833], [8.174, 9.856, 17.507], [-0.376, 9.511, 21.904], [-0.383, 0.376, 23.379], [8.375, 6.928, 23.024], [6.435, 3.634, 17.938], [6.621, 4.264, 21.921], [-0.346, 2.154, 16.365], [3.12, 2.819, 23.439], [-0.373, 8.074, 23.438], [4.654, 2.425, 18.332], [2.399, 6.829, 16.321], [1.666, 5.238, 15.811], [9.926, 1.282, 14.598], [8.166, 4.937, 14.322], [5.374, 4.854, 14.264], [5.052, 7.639, 18.582], [3.25, 3.525, 18.178], [5.092, 10.052, 17.637], [8.62, 9.561, 15.789], [-0.303, 9.644, 19.77], [-0.523, 1.57, 19.071], [4.739, 4.958, 17.958], [8.863, 6.134, 16.249], [9.893, 6.92, 19.82], [6.511, 1.405, 14.678], [-0.013, 6.571, 14.613], [4.417, 5.731, 15.925], [2.508, 7.824, 13.65], [9.575, 5.89, 12.902]]}, "run_times": ["melt and quench of 2 cells with the learned potential PET-MAD, 64 runs (164 atoms): 1,995 to 9,779 s each on 4 vCPUs (AMD EPYC, Intel Xeon).", "r²SCAN relaxation, 128 runs (164 atoms): 112 to 1,323 s each on 16 vCPUs (AMD EPYC, Intel Xeon).", "HSE06 single point, 4 runs (164 atoms): 465 to 847 s each on 16 vCPUs (AMD EPYC, Intel Xeon)."]}